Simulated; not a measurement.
{"formula": "CsAg3Br6", "space_group": "P1", "property": "electric field gradients and quadrupole couplings", "method": {"name": "r²SCAN+rVV10", "program": "dft", "known_error": "In our tests on 74 crystals, 83 quadrupole couplings of various elements lay typically 10% from the measured ones, and within 25% four times in five, though small ones can be far off."}, "notes": ["The gradients are for atoms at rest. Vzz is the tensor's principal value of largest size. A coupling is the size of eQVzz/h, for the isotope's tabulated quadrupole moment Q (Stone, IAEA, INDC(NDS)-0833, 2021). A site's number counts its element's sites in the structure's order."], "caution": "Some of these results are doubtful; see the notes after them.", "structure": {"cell": {"a": 7.185, "b": 7.249, "c": 7.643, "alpha": 93.99, "beta": 115.71, "gamma": 118.6}, "sites": [["Cs", "1a", 0, 0, 0], ["Ag", "1a", 0.102, 0.5762, 0.6421], ["Ag", "1a", 0.4572, 0.2403, 0.6997], ["Ag", "1a", 0.5011, 0.7474, 0.2471], ["Br", "1a", 0.0212, 0.17, 0.4887], ["Br", "1a", 0.3243, 0.8537, 0.4573], ["Br", "1a", 0.4663, 0.971, -0.0032], ["Br", "1a", 0.5364, 0.5142, 0.004], ["Br", "1a", 0.6379, 0.5486, 0.4862], ["Br", "1a", 0.9339, 0.4316, 0.9065]], "relaxed_in": "r²SCAN+rVV10", "starting_structure": "a calculated one from the Alexandria database"}, "values": {"sites": {"Cs": {"Vzz_1e21_V_per_m2": 4.71, "asymmetry": 0.51, "isotope": "133Cs", "quadrupole_coupling_size_MHz": 0.391, "highest_NQR_line_MHz": 0.082}, "Ag1": {"Vzz_1e21_V_per_m2": 3.51, "asymmetry": 0.63}, "Ag2": {"Vzz_1e21_V_per_m2": 3.32, "asymmetry": 0.09}, "Ag3": {"Vzz_1e21_V_per_m2": 3.29, "asymmetry": 0.3}, "Br1": {"Vzz_1e21_V_per_m2": 28.3, "asymmetry": 0.79, "Vzz_axis": "towards a neighbouring Ag", "isotope": "79Br", "quadrupole_coupling_size_MHz": 211, "highest_NQR_line_MHz": 116}, "Br2": {"Vzz_1e21_V_per_m2": -27.7, "asymmetry": 0.73, "Vzz_axis": "at 84° to its shortest bond (to Ag)", "isotope": "79Br", "quadrupole_coupling_size_MHz": 207, "highest_NQR_line_MHz": 112}, "Br3": {"Vzz_1e21_V_per_m2": 29.1, "asymmetry": 0.66, "Vzz_axis": "towards a neighbouring Ag", "isotope": "79Br", "quadrupole_coupling_size_MHz": 217, "highest_NQR_line_MHz": 116}, "Br4": {"Vzz_1e21_V_per_m2": 60.8, "asymmetry": 0.07, "Vzz_axis": "towards a neighbouring Ag", "isotope": "79Br", "quadrupole_coupling_size_MHz": 454, "highest_NQR_line_MHz": 227}, "Br5": {"Vzz_1e21_V_per_m2": 36.9, "asymmetry": 0.42, "Vzz_axis": "towards a neighbouring Ag", "isotope": "79Br", "quadrupole_coupling_size_MHz": 276, "highest_NQR_line_MHz": 142}, "Br6": {"Vzz_1e21_V_per_m2": 31.5, "asymmetry": 0.69, "Vzz_axis": "towards a neighbouring Ag", "isotope": "79Br", "quadrupole_coupling_size_MHz": 235, "highest_NQR_line_MHz": 127}}}, "ground_state": {"method": "r²SCAN+rVV10", "program": "dft", "energy_above_hull_meV_per_atom": 57, "magnetic_order": "none"}, "notes_on_the_results": {"notes": ["By Löwdin's projections, Br4's p orbital along the axis of Vzz holds 1.49 electrons, and the two across it 1.92 each on average; Br5's p orbital along the axis of Vzz holds 1.62 electrons, and the two across it 1.90 each on average; Br6's p orbital along the axis of Vzz holds 1.65 electrons, and the two across it 1.87 each on average. These counts move charge from anions to cations, so they compare only between sites with like neighbours, and to about 0.03 electron. In our tests such counts followed large changes of a gradient, but not always those of about 10%.", "At Cs, Ag1, Ag2 and Ag3, a coarser mesh of k-points may change the gradient by up to a quarter, or by 0.04 × 10²¹ V/m² where it is small.", "The remaining notes are on the crystal's structure and ground state.", "The ground state's bands, in r²SCAN+rVV10, touch or overlap only slightly, and that functional can close a real gap."]}, "run_times": {"this_property": ["r²SCAN+rVV10 single point with electric field gradients, 2 runs (10 atoms): 43 s (648 k-points) and 2.3 min (1,452 k-points) on 16 vCPUs.", "r²SCAN+rVV10 single point (10 atoms, 7×7×7 k-mesh): 78 s on 16 vCPUs (Intel Xeon).", "Together these used 69 vCPU-minutes."]}}